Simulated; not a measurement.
{"formula": "CsKAu2Te2", "space_group": "P-3m1", "property": "relaxed structure and formation energy", "method": {"name": "r²SCAN+rVV10", "program": "our DFT code"}, "notes": ["A learned potential took the relaxation's first steps, and DFT finished it. No distortion of lower symmetry was looked for, except any that an order of spins or orbitals brings, so the crystal may be unstable against one.", "The values with spin–orbit coupling rest on a further run, with no atom moved. All the others leave it out. In our tests on six compounds, our DFT code and VASP differed by 0.01 eV per atom on average in the coupling's effect on the formation energy.", "The hull is built from a list of measured and predicted phases of these elements, in the same method. Most of those were relaxed by a learned potential and then loosely by DFT, which in a few left the potential's cell as it was.", "In our tests the cohesive energies of 22 transition metals missed by 0.4 eV per atom on average, and a compound carries its elements' errors in proportion.", "The formation energy is relative to bcc Cs, bcc K, fcc Au and trigonal Te.", "Our list of phases has no other structure of this formula, so none was compared."], "caution": "Some of these results are doubtful; see the notes after them.", "structure": {"cell": {"a": 4.711, "c": 10.295}, "sites": [["Cs", "1a", 0, 0, 0], ["K", "1b", 0, 0, 0.5], ["Au", "2d", "1/3", "2/3", 0.2714], ["Te", "2d", "1/3", "2/3", 0.7301]], "relaxed_in": "r²SCAN+rVV10", "before_relaxation": {"source": "a calculated one from the Alexandria database", "space_group": "P-3m1", "cell": {"a": 4.777, "c": 10.705}, "sites": [["Cs", "1a", 0, 0, 0], ["K", "1b", 0, 0, 0.5], ["Au", "2d", "1/3", "2/3", 0.2691], ["Te", "2d", "1/3", "2/3", 0.7335]]}}, "values": {"formation_energy_eV_per_atom": -0.748, "energy_above_hull_meV_per_atom": 12, "cohesive_energy_eV_per_atom": 3.14, "band_gap_eV": 0.0, "states_at_fermi_level_per_eV_per_atom": 0.019, "unenhanced_sommerfeld_coefficient_mJ_per_K2_per_mol_of_atoms": 0.05, "density_g_per_cm3": 6.89, "volume_Å3_per_atom": 32.97, "magnetic_order": "none", "formation_energy_with_spin_orbit_eV_per_atom": -0.735, "band_gap_with_spin_orbit_eV": 0.0, "states_at_fermi_level_with_spin_orbit_per_eV_per_atom": 0.02, "dimensions_of_bonding": 3, "is_polar": false, "nearest_neighbours_Å": {"Au–Te": 2.72, "K–Au": 3.6, "Cs–Te": 3.89}, "neighbours": {"Cs": "6 Te at 3.89 Å and 6 Au at 3.90 Å", "K": "6 Au at 3.60 Å and 6 Te at 3.61 Å [KTe₆ octahedron, angles 82 to 98°]", "Au": "3 Te at 2.72 Å and 3 K at 3.60 Å [AuTe₃ trigonal plane]", "Te": "3 Au at 2.72 Å, 3 K at 3.61 Å and 3 Cs at 3.89 Å [TeAu₃K₃Cs₃ tricapped trigonal prism]"}, "lowest_mixture_of_other_formulas": [{"formula": "CsAuTe", "space_group": "Pmma", "share_of_atoms": 0.5, "formation_energy_eV_per_atom": -0.791, "structure_is_from": "the Materials Project"}, {"formula": "KAuTe", "space_group": "P6_3/mmc", "share_of_atoms": 0.5, "formation_energy_eV_per_atom": -0.73, "structure_is_from": "the Materials Project"}], "energy_above_that_mixture_meV_per_atom": 12}, "notes_on_the_results": {"notes": ["The states at the Fermi level are averaged over about 0.1 eV. The mesh of k-points doesn't resolve so few, so they and the Sommerfeld coefficient are only rough.", "Through its 3 Te, Au shares corners with 6 Au (Au–Te–Au 120°). That count leaves out Cs and K.", "No lower state came from starting with parallel spins.", "It has no gap, as the valence and conduction bands overlap, by at least 0.05 eV.", "With spin–orbit coupling it has no gap, as the valence and conduction bands overlap by at least 0.03 eV. Without it there is none, as they overlap by at least 0.05 eV. The two overlaps come from different k-points, so a change in them needn't all be the coupling's.", "Its bands, in r²SCAN+rVV10, touch or overlap only slightly, and that functional can close a real gap."], "on_the_method": {"known_error": "On compounds with a large volume per atom in our tests, it missed measured formation enthalpies by 0.06 eV per atom and volumes by 1.7% on average. Its competing phases and elements may have used any of our builds. Put on one zero, their energies agreed within 0.13 meV per atom in nine of ten, but about one magnetic run in fifty ended in another state."}}, "run_times": {"relaxation_and_ground_state": ["The learned potential PET-MAD, first guess at the structure, which DFT may not use (6 atoms): 17 s on 4 vCPUs (AMD EPYC).", "Our DFT code, r²SCAN+rVV10 single point, 6 runs (6 atoms): from 9 s (243 k-points, light settings) to 37 s (243 k-points, spin-polarised, light settings) on 4 vCPUs (Intel Xeon), summing to 1.8 min.", "Our DFT code, r²SCAN+rVV10 relaxation (6 atoms, 243 k-points, 5 steps): 8 s on 16 vCPUs (Intel Xeon).", "Our DFT code, r²SCAN+rVV10 single point with band energies, 2 runs (6 atoms, 243 k-points): 8 s (bands at 451 k-points) and 13 s (bands at 139 k-points) on 16 vCPUs.", "Our DFT code, r²SCAN+rVV10 single point with band energies, 3 runs (6 atoms, 243 k-points): from 12 s (bands at 14 k-points) to 29 s (bands at 11 k-points) on 4 vCPUs (Intel Xeon), summing to 56 s.", "Our DFT code, r²SCAN+rVV10 single point with density of states (6 atoms, 108 k-points, 864-point k-mesh for the density of states): 35 s on 4 vCPUs (Intel Xeon).", "Our DFT code, r²SCAN+rVV10+SOC single point with density of states (6 atoms, 108 k-points, 864-point k-mesh for the density of states): 85 s on 16 vCPUs (Intel Xeon).", "Our DFT code, r²SCAN+rVV10+SOC single point with band energies (6 atoms, 108 k-points, bands at 10 k-points): 9 s on 16 vCPUs (Intel Xeon).", "Together these used 47 vCPU-minutes."]}}